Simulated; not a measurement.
{"formula": "CsSnI3", "space_group": "Pnma", "property": "relaxed structure and ground state", "method": {"name": "PBE", "program": "VASP 6.6.1", "in_general": "The crystal is relaxed with density functional theory in VASP, a plane-wave PAW code, using PBE, a GGA functional, with spin. DFT starts from a learned potential's guess (PET-MAD or PET-OMat) where that lies near the starting structure, and from the starting structure too where the guess goes far. A few collinear magnetic orders are tried wherever a moment survives, and the relaxation keeps the starting symmetry unless such an order lowers it. All this is at 0 K, for perfectly ordered crystals, without zero-point energy, spin–orbit coupling, a Hubbard U or long-range dispersion forces. VASP gives the energies, forces and stresses, and our own optimiser moves the atoms and the cell, with the stress corrected for the finite cutoff.", "caveats": ["Spin–orbit coupling, which is left out, may narrow this gap. In our tests on 207 iodides, pooled over methods from PBE and r²SCAN to hybrids and G₀W₀, it took 0.2 eV off the gap in the median, and up to 0.5.", "Two forms have this group. This is the yellow one, and the black perovskite is calculated apart."]}, "values": {"volume_Å3_per_atom": 47.32, "density_g_per_cm3": 4.44, "formation_energy_eV_per_atom": -0.966, "band_gap_eV": 2.08, "least_direct_gap_eV": 2.17, "magnetic_order": "none"}, "structure": {"cell": {"a": 10.871, "b": 4.819, "c": 18.066}, "sites": [["Cs", "4c", 0.0752, 0.25, 0.1719], ["Sn", "4c", 0.3394, 0.25, 0.9401], ["I", "4c", 0.2107, 0.25, 0.7903], ["I", "4c", 0.3329, 0.25, 0.5006], ["I", "4c", 0.477, 0.25, 0.1101]], "relaxed_in": "PBE", "starting_structure": "a measured one from the Crystallography Open Database", "before_relaxation": {"space_group": "Pnma", "cell": {"a": 10.349, "b": 4.763, "c": 17.684}, "sites": [["Cs", "4c", 0.0862, 0.25, 0.1696], ["Sn", "4c", 0.343, 0.25, 0.937], ["I", "4c", 0.204, 0.25, 0.7913], ["I", "4c", 0.3334, 0.25, 0.4993], ["I", "4c", 0.4694, 0.25, 0.1182]]}}, "measured": ["Measured at 300 K: a = 10.349 Å, b = 4.763 Å and c = 17.684 Å (Chung et al., Journal of the American Chemical Society, 2012; COD 4117956). The relaxed volume is 8.6% larger. In the measured cell, the relaxed fractional coordinates put every atom within 0.17 Å of its measured place."], "notes_on_the_results": {"notes": ["Relaxed CsSnI₃: space group Pnma, 20 atoms in the primitive cell, 47.32 Å³ per atom, 4.44 g/cm³", "Neighbours: Cs has 9 I at 3.97 to 4.51 Å. Sn has 6 I at 3.05 to 3.42 Å [SnI₆ octahedron, uneven bonds, angles 84 to 96°]. I1 has 1 Sn at 3.05 Å and 4 Cs (2 at 3.97 and 2 at 3.99 Å). I2 has 2 Sn at 3.24 Å (96° apart) and 3 Cs (2 at 4.05 and 1 at 4.08 Å). I3 has 3 Sn (2 at 3.26 and 1 at 3.42 Å) and 2 Cs at 4.08 and 4.51 Å.", "Formation energy: −0.966 eV per atom, from bcc Cs (space group Im-3m), grey Sn (space group Fd-3m) and solid I₂ (space group Cmce).", "Magnetism: no moments survive from a start with parallel spins.", "Band gap (PBE): 2.08 eV, indirect, from a point near k = (0, 0.2, 0) to the zone-boundary point k = (0.5, 0, 0.5). The least direct gap is 2.17 eV, at a point near k = (0.41, 0, 0). Spin–orbit coupling, which is left out, may narrow this gap. In our tests on 207 iodides, pooled over methods from PBE and r²SCAN to hybrids and G₀W₀, it took 0.2 eV off the gap in the median, and up to 0.5. Here k is in the reciprocal axes of the conventional cell."]}, "run_times": {"this_calculation": ["VASP, PBE single point (20 atoms, 6 k-points, spin-polarised, light settings): 1.7 min on 32 vCPUs (AMD EPYC).", "The learned potential PET-OMat, finite-difference Hessian to precondition DFT's relaxation, 2 runs (20 atoms): 9 to 12 s each on 4 vCPUs (Intel Xeon).", "VASP, PBE relaxation, 2 runs (20 atoms): 2.7 min (6 k-points, 4 steps) and 7.2 min (30 k-points, 3 steps) on 32 vCPUs (AMD EPYC).", "VASP, PBE single point with band energies (20 atoms, 12 k-points, bands at 82 k-points): 11 min on 32 vCPUs (AMD EPYC).", "Together these used 12 vCPU-hours."]}}